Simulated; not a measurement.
{"formula": "MgW2O6", "space_group": "Pmn2_1", "property": "magnetic ground state among collinear orders", "method": {"name": "r²SCAN+U (U = 3 eV on W)", "program": "dft", "known_error": "On oxides and halides with a U in our tests, it told rightly whether a magnet has a net moment or is an antiferromagnet in 158 of 184, missed measured ordered moments by 0.3 μB on average, and gave an order to 10 of 11 that really have none. Its competing phases and elements may have used one too. Put on one zero, their energies agreed within 0.13 meV per atom in nine of ten, but about one magnetic run in fifty ended in another state."}, "notes": ["The moments are spins alone, and a site's is that within a sphere whose radius is about 0.4 of its atom's shortest bond. That holds only a third to three quarters of a 4d or 5d ion's spin.", "The values with spin–orbit coupling rest on a further run, with no atom moved and the spins started along c. All the others leave it out.", "The gap in r²SCAN+U may be too narrow, but a U on Mo or W can also open a gap in a crystal that is really a metal.", "The magnetic orders were compared without spin–orbit coupling, which is strong on W, and can change which is lowest.", "A U can give moments to a compound with one d electron that really has none, as it does the metal SrVO₃, and VO₂, whose ions really pair."], "caution": "Some of these results are doubtful; see the notes after them.", "structure": {"cell": {"a": 7.517, "b": 5.439, "c": 5.093}, "sites": [["Mg", "2a", 0, 0.1779, 0], ["W", "4b", 0.2463, 0.7412, 0.0185], ["O", "2a", 0, 0.2707, 0.387], ["O", "2a", 0, 0.7946, 0.1304], ["O", "4b", 0.1824, 0.4463, 0.8584], ["O", "4b", 0.1914, 0.9839, 0.7499]], "relaxed_in": "r²SCAN+U (U = 3 eV on W)", "starting_structure": "a calculated one from the Alexandria database"}, "values": {"magnetic_order": "antiferromagnetic", "kind_of_order_is_decided_in_this_method": true, "net_moment_μB_per_formula_unit": 0.0, "site_moments_μB": {"W": [0.4, -0.4]}, "with_spin_orbit": {"sizes_of_spin_moments_μB": {"W": 0.38}}, "without_it_on_the_same_k_points": {"sizes_of_spin_moments_μB": {"W": 0.4}}, "list_of_orders": [{"order": "the ground state's order (spins opposed in half of the W–W pairs at 3.70 Å, none at 3.78 Å and none at 5.40 Å)", "energy_meV_per_magnetic_atom": -1.6}, {"order": "parallel spins", "energy_meV_per_magnetic_atom": 0}, {"order": "spins opposed in all of the W–W pairs at 3.70 Å, none at 3.78 Å and all at 5.40 Å", "energy_meV_per_magnetic_atom": 8.8}, {"order": "spins opposed in 3/4 of the W–W pairs at 3.70 Å, half at 3.78 Å and none at 5.40 Å", "energy_meV_per_magnetic_atom": 10.6}, {"order": "spins opposed in all of the W–W pairs at 3.70 Å, all at 3.78 Å and none at 5.40 Å", "energy_meV_per_magnetic_atom": 26}]}, "ground_state": {"method": "r²SCAN+U", "program": "dft", "energy_above_hull_meV_per_atom": 133}, "notes_on_the_results": {"notes": ["By their coarse meshes of k-points, the list's energies can be several meV off.", "One compound that might be among its lowest competing phases, W₈O₂₁ (from the Materials Project, space group Pbam, with 116 atoms in its primitive cell), went uncalculated, so the energy above the hull may be too low.", "Spins are parallel out to 3.66 Å, and opposed in all of the W–W pairs at 3.70 Å and in none at 3.80 Å. The spins form alternating (100) layers, 3.8 Å apart. The pairs that O bridges at over 140° are W–O–W at 3.70 Å (142°) and 3.81 Å (141°), all opposed; and W–O–W at 3.80 Å (153°), all parallel.", "This is the lowest state found from 14 collinear starts. The list's distances and energies, per W, are from rougher runs with fewer k-points, on the structure relaxed from parallel spins. With the two compared states relaxed and with the full k-points, this state lies 54 meV per W below parallel spins. The list leaves out further states, from +11.0 up. In the list, the state at 0 is a metal.", "This order ends lower than in the list, after a relaxation that strains the crystal by up to 1.4% and shifts atoms by up to 0.07 Å.", "The electrons with a U may settle in several states, and this is the lowest that a search found in this cell."]}}